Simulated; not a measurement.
{"formula": "CoRhF6", "space_group": "C2", "property": "band gap", "method": {"name": "HSE06, without phonons or spin–orbit coupling", "program": "dft", "known_error": "In our tests on 44 magnetic insulators of 3d metals, HSE06 missed the measured gap, mostly an edge of absorption, by 0.7 eV on average, and was usually too wide."}, "notes": ["The least direct gap is taken within one spin.", "HSE06's band edges were sought on its k-mesh, at points where the ground state's bands lie at or near their edges, and where its own levels pointed to a narrower gap. So a place that symmetry doesn't fix is usually taken from those bands, and is only rough.", "HSE06 can hold up moments and open a false gap in a compound that is really a metal, as many with one d electron or a mixed valence are.", "An atomic sphere holds only a third to three quarters of a 4d or 5d ion's spin.", "Coordinates of k are in the reciprocal axes of the conventional cell.", "The remaining notes are on the crystal's structure and ground state.", "The crystal's structure is within 0.1 Å of space group P312.", "r²SCAN+U can choose the wrong magnetic order, or give one to a crystal that really has none.", "With a U, an order of the d orbitals can distort a crystal far more than it really does."], "caution": "Some of these results are doubtful; see the notes after them.", "structure": {"cell": {"a": 4.835, "b": 8.394, "c": 4.635, "beta": 90.15}, "sites": [["Co", "2a", 0, 0, 0], ["Rh", "2b", 0, 0.6669, 0.5], ["F", "4c", 0.1551, 0.829, 0.2585], ["F", "4c", 0.1587, 0.508, 0.2545], ["F", "4c", 0.1741, 0.167, 0.2508]], "relaxed_in": "r²SCAN+U (U = 2.3 eV on Co)", "starting_structure": "a calculated one from the Alexandria database"}, "values": {"band_gap_eV": 0.97, "gap_type": "indirect", "valence_top_at": "zone-boundary point k = (0, 0, 0.5)", "conduction_bottom_at": "Γ", "least_direct_gap_eV": 1.12, "least_direct_gap_at": "near k = (0.15, 0.22, 0.19)", "sizes_of_the_largest_moments_within_atomic_spheres_μB": {"Co": 2.68, "Rh": 0.62}}, "ground_state": {"method": "r²SCAN+U", "program": "dft", "energy_above_hull_meV_per_atom": 10, "band_gap_eV": 0.12, "magnetic_order": "ferromagnetic"}, "notes_on_the_results": {"notes": ["Those differ slightly, which adds to the error of any difference between the runs, and can by itself fail a check.", "Both edges belong to the minority spin.", "The remaining notes are on the crystal's structure and ground state.", "The crystal's relaxation began in space group P312 with 8 atoms in the primitive cell, and didn't keep that symmetry.", "Another structure of this formula, one built by analogy with a form of NiRhF₆, in space group P-1, lies 8 meV per atom below the crystal.", "The ground state leaves out spin–orbit coupling, which is strong on Rh, and can change or remove the moments, and with them the order and any gap."]}, "run_times": {"this_property": ["HSE06 single point with band energies, 3 runs (8 atoms, 81 k-points, spin-polarised): from 55 s (bands at 10 k-points) to 65 s (bands at 14 k-points) on 16 vCPUs (AMD EPYC), summing to 3.0 min.", "PBEsol+U single point, 4 runs (8 atoms, 36 k-points, spin-polarised): 7 to 9 s each on 4 vCPUs (AMD EPYC), summing to 33 s.", "PBEsol+U search for the lowest filling of the orbitals (8 atoms, 36 k-points, spin-polarised, light settings): 68 s on 4 vCPUs (AMD EPYC).", "PBEsol+U single point (8 atoms, 36 k-points, spin-polarised): 11 s on 4 vCPUs (AMD EPYC).", "Together these used 56 vCPU-minutes."]}}